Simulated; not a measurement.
{"formula": "NbO2", "space_group": "I4_1/a", "property": "self-trapping of a carrier as a small polaron", "of": {"carrier": "electron"}, "method": {"name": "r²SCAN supercell at one k-point, searched from several distortions in PBEsol, with the carrier's self-interaction avoided by taking its energy from an orbital of the distorted, neutral cell and its forces from a run with a twentieth of it", "program": "VASP 6.6.1, with our DFT code for the permittivities", "known_error": "In 34 cases in oxides and halides, of which only three were free holes, it agreed with measurement on whether a carrier traps itself."}, "notes": ["A starting distortion around a single atom was calculated for Nb, and for no other element.", "The remaining notes are on the crystal's structure and ground state.", "A crystal with this formula and space group has been made, but this one began from another, predicted structure, and needn't have the same arrangement of atoms."], "structure": {"origin_choice": 2, "cell": {"a": 9.688, "c": 5.991}, "sites": [["Nb", "16f", 0.0115, 0.0078, 0.2767], ["O", "16f", 0.1027, 0.4012, 0.0078], ["O", "16f", 0.1094, 0.3851, 0.4868]], "relaxed_in": "r²SCAN", "starting_structure": "a calculated one from the Open Quantum Materials Database"}, "values": {"trapping_energy_eV": 0.0}, "ground_state": {"method": "r²SCAN", "program": "our DFT code", "energy_above_hull_meV_per_atom": 0, "magnetic_order": "none"}, "notes_on_the_results": {"notes": ["The supercell has 72 atoms, and its images lie 9.7 Å apart. In that cell, at one mean-value k-point, away from Γ, VASP relaxed two starting distortions with PBEsol, in which none bound the electron, and then the likeliest of them with r²SCAN. In r²SCAN, at that k-point, the undistorted cell's lowest empty orbital is 90% on Nb and 10% on O, counting only what lies within spheres about the atoms, which would miss much of it if it is s-like.", "No self-trapped electron was found. From the likeliest starting structure it spread too far to count as localised in both functionals, even when the forces that it exerts on the atoms were artificially increased. So the trapping energy is given as 0. A large polaron, wider than the cell, isn't ruled out.", "The remaining notes are on the crystal's structure and ground state.", "At its size, the gap in r²SCAN is typically 20 to 40% too narrow, by our tests, and can be under half the real one."]}, "run_times": {"this_property": ["Our DFT code, r²SCAN single point (24 atoms, 32 k-points): 9 s on 4 vCPUs (AMD EPYC).", "Our DFT code, r²SCAN DFPT Γ-point phonons, permittivity and Born charges with their ground state (24 atoms, 160 k-points, further k-points of its own for the field's response): 1.9 min on 16 vCPUs (AMD EPYC)."]}}